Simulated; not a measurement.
{"formula": "ZnGeAsP", "space_group": "Cc", "property": "surface energy and band edges", "of": {"face": "(1 1 0)", "terminations": ["half a plane of As, with Zn at 0.71 Å beneath it as cut", "half a plane of As, with Zn at 0.62 Å, As at 1.24 Å and Ge at 1.91 Å beneath it as cut"]}, "method": {"name": "r²SCAN on a slab, with HSE06 for the band edges that are marked so", "program": "dft", "known_error": "In our tests on ten faces, ionisation energies were on average 0.4 eV off in HSE06 and 0.8 in r²SCAN, and up to 1.1 and 1.7 too low (MgO), and seven faces' affinities 0.3 and 0.4 eV off on average, and up to 0.9 and 1.2; the surface energy is untested."}, "notes": ["The band edges are the crystal's own, and leave out the face's states in the gap, which either side may hold.", "The cut leaves half of one plane on each side, and a face that ends in a whole plane can have very different values.", "The cut breaks 5.9 Zn–As (2.45 Å), 2.9 Ge–As (2.43 Å) and 2.9 Zn–P (2.36 Å) bonds per nm², for the two new faces together.", "The slab's two sides differ, so its energy and stress are their means, and any pair of numbers is in the order of the terminations.", "The slab is bare and stoichiometric. A learned potential (PET-OMat) chose its cut and starting positions, from which r²SCAN relaxed it, with its middle held. A reconstruction may have been missed.", "The remaining notes are on the crystal's structure and ground state.", "The gap in r²SCAN is typically 20 to 30% too narrow, by our tests."], "caution": "Some of these results are doubtful; see the notes after them.", "values": {"mean_surface_energy_J_per_m2": 0.87, "ionisation_energy_eV": [4.78, 4.56], "electron_affinity_eV": [3.62, 3.4], "ionisation_energy_hse06_eV": [4.96, 4.73], "electron_affinity_hse06_eV": [3.35, 3.12], "empty_surface_states_below_conduction_bottom_eV": 0.76, "mean_tensile_surface_stress_averaged_over_directions_N_per_m": 2.2, "outer_atoms_move_out_from_slab_middle_A": [{"As": -0.18}, {"As": -0.1}]}, "structure": {"cell": {"a": 7.87, "b": 7.863, "c": 6.72, "beta": 125.5}, "sites": [["Zn", "4a", 0, 0.1345, 0], ["Ge", "4a", 0.0136, 0.3798, 0.5001], ["As", "4a", 0.1341, 0.1245, 0.7501], ["P", "4a", 0.1317, 0.3781, 0.2505]], "relaxed_in": "r²SCAN", "starting_structure": "a calculated one from the Open Quantum Materials Database", "slab": {"atoms": 80, "thickness_A": 24.8, "surface_cell": {"a": 6.72, "b": 10.37, "gamma": 102.0}}}, "ground_state": {"method": "r²SCAN", "program": "dft", "energy_above_hull_meV_per_atom": 3, "magnetic_order": "none"}, "notes_on_the_results": {"notes": ["Relaxing forms new As–P bonds of 2.48 Å.", "It moves As atoms by up to 1.0 Å, so the values are of a face that has rearranged, and may no longer end as it was cut.", "Another cut of this face gives 0.94 J/m², as the mean of its two sides."]}, "run_times": {"this_property": ["The learned potential PET-OMat, first guess at the structure, which DFT may not use (8 atoms): 10 s on 4 vCPUs (Intel Xeon).", "The learned potential PET-OMat, screening and relaxations of candidate slabs, 3 runs (at most 128 atoms): from 58 s (1 face) to 3.8 min (14 faces) on 16 vCPUs (AMD EPYC), summing to 5.8 min.", "r²SCAN relaxation in a fixed cell, 11 runs (cell with vacuum): from 15 s (24 atoms, 9 k-points, 4 steps) to 3.6 min (40 atoms, 42 k-points, 6 steps) on 16 vCPUs, summing to 11 min.", "r²SCAN single point, 10 runs: from 8 s (8 atoms, 63 k-points) to 34 s (24 atoms, 4 k-points, cell with vacuum) on 4 vCPUs (Intel Xeon), summing to 3.5 min.", "r²SCAN single point, 25 runs: from 9 s (40 atoms, 9 k-points, cell with vacuum) to 13 min (64 atoms, 50 k-points, cell with vacuum) on 16 vCPUs, summing to 40 min.", "r²SCAN single point with band energies, 4 runs (cell with vacuum): from 36 s (40 atoms, 25 k-points, bands at 20 k-points) to 6.9 min (64 atoms, 18 k-points, bands at 22 k-points) on 16 vCPUs, summing to 11 min.", "r²SCAN single point with band energies, 2 runs (8 atoms, bands at 1 k-point): 6 s (45 k-points) and 16 s (100 k-points) on 4 vCPUs (Intel Xeon).", "HSE06 single point with band energies (8 atoms, 100 k-points, bands at 3 k-points): 41 s on 16 vCPUs (AMD EPYC).", "HSE06 single point, 5 runs (cell with vacuum): from 34 s (24 atoms, 4 k-points) to 4.1 min (48 atoms, 6 k-points) on 16 vCPUs, summing to 9.2 min.", "Together these used 21 vCPU-hours.", "These runs were for 6 cuts of its faces together."]}}